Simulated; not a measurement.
{"formula": "MgGeO3", "space_group": "Cmcm", "property": "point defect", "of": {"defect": "F on O's site", "site": ["O", "4c", 0, 0.9169, 0.25]}, "method": {"name": "HSE06 supercell at one k-point, with the atoms held where r²SCAN left them after a search in PBEsol, and corrected for its size", "program": "VASP 6.6.1, with our DFT code for the band gap and the permittivities, and pydefect 0.10.1 for the correction", "known_error": "Twenty donors' levels were 0.13 eV from measured ones on average, but the eight deeper than 0.1 eV were 0.3 off and the worst 1.2."}, "notes": ["Charges from +1 to −1 were calculated, in a supercell of 120 atoms whose images lie 10.9 Å apart. There, at one mean-value k-point, away from Γ, VASP relaxed twelve defect structures with PBEsol, and then, with r²SCAN, the best at each charge that the defect held. A relaxation stops, often at its first step in the second functional, once it is predicted to gain under 4 meV more in the first or 8 meV in the second, and that gain is counted. One that runs out of steps may have up to 50 meV left. The size correction (after Kumagai and Oba) uses a static permittivity of 11 to 36 by axis. Of two sites it is on the one that is lowest at a charge of +1, by 0.03 eV in PBEsol. Its other charges were started only there, and on another site its levels may differ.", "Only the nearest neighbours are listed, so longer bonds may be left out.", "The remaining notes are on the crystal's structure and ground state.", "The gap in r²SCAN is typically 20 to 30% too narrow, by our tests."], "caution": "Some of these results are doubtful; see the notes after them.", "structure": {"cell": {"a": 2.809, "b": 9.342, "c": 6.931}, "sites": [["Mg", "4c", 0, 0.26, 0.25], ["Ge", "4a", 0, 0, 0], ["O", "4c", 0, 0.9169, 0.25], ["O", "8f", 0, 0.3691, 0.5599]], "relaxed_in": "r²SCAN", "starting_structure": "a calculated one from the Materials Project"}, "values": {"host_band_gap_eV": 4.73, "stable_charges": null, "transition_levels": [{"charges": "+1/-1", "above_valence_band_eV": null, "below_conduction_band_eV": null}]}, "ground_state": {"method": "r²SCAN", "program": "our DFT code", "energy_above_hull_meV_per_atom": 140, "magnetic_order": "none"}, "notes_on_the_results": {"notes": ["VASP then ran HSE06 on three of the defect's structures and on the perfect cell, with the atoms held. Those are the states that were stable in r²SCAN or might become so, and the hybrid hasn't tested any other charge. The valence-band top is the perfect cell's highest level, moved by r²SCAN's step from its k-point to the true top, and the gap of 4.7 eV is HSE06's by our DFT code.", "As the Fermi level rises through the gap, the defect's charge seems to go from +1 to −1. (+1/−1) isn't settled: at a charge of 0, the study in r²SCAN, with self-interaction taken out, traps its electron, and the hybrid binds it less than that study does, and by under 0.6 eV if at all, on a structure from that study. Whatever that state's energy, the charges +1 and −1 cross 4.69 eV above the valence-band top and 0.04 eV below the conduction-band bottom, so the donor level is at least that deep. The charge of −1 may not be stable at all, since the state at a charge of 0 may lie lower.", "Counting from the valence-band top, the study from r²SCAN's energies, in the same gap, has (+1/0) at 4.38 eV. That study's energy at a charge of 0 isn't plain r²SCAN's, whose self-interaction tends to spread a carrier. The trapped electron's energy is taken from its orbital, as calculated in the same structure without that carrier. Not all of that study's levels are settled.", "At a charge of +1, it has 2 Mg at 2.05 Å and 2 Ge at 2.10 Å, where O had 2 Ge at 1.90 Å and 2 Mg at 2.03 Å. At a charge of −1, it has 2 Mg at 1.94 Å and 1 Ge at 1.98 Å, where O had 2 Ge at 1.90 Å and 2 Mg at 2.03 Å (of which 1 Ge is now 2.39 Å away), and lies 0.5 Å off the site.", "With self-interaction taken out, the study in r²SCAN traps an electron 0.35 eV from the conduction-band bottom, at a charge of 0. Methods can differ by half an eV or more on such a carrier, even on one structure.", "These further numbers aren't settled. A state at a charge of 0 isn't counted, since a carrier is bound less than in r²SCAN with its self-interaction taken out. If it is counted, then by HSE06's own states, at +1, 0 and −1, (+1/0) lies 0.33 eV inside the conduction band.", "No starting structure put a second electron into the first one's distortion, so a state with two may lie lower than any here, which would deepen its level or add one.", "HSE06 often makes so wide a gap too narrow, by a few tenths of an eV or, in the widest, by over 2 eV, so levels may lie further from one edge or both than is given, and one just inside the true gap may be missed.", "The remaining notes are on the crystal's structure and ground state.", "The crystal lies 140 meV per atom above another structure of this formula, a measured one (COD 9000963) in space group C2/c."]}, "run_times": {"this_property": ["Our DFT code, r²SCAN single point (10 atoms, 120 k-points): 8 s on 4 vCPUs (AMD EPYC).", "Our DFT code, HSE06 single point with band energies (10 atoms, 81 k-points, bands at 4 k-points): 24 s on 16 vCPUs (AMD EPYC).", "Our DFT code, r²SCAN single point with band energies (10 atoms, 300 k-points, bands at 4 k-points): 18 s on 4 vCPUs (AMD EPYC).", "Our DFT code, r²SCAN DFPT Γ-point phonons, permittivity and Born charges with their ground state (10 atoms, 120 k-points, further k-points of its own for the field's response): 12 s on 16 vCPUs (AMD EPYC).", "pydefect, finite-size charge corrections, 16 runs: 2 to 3 s each on 4 vCPUs (AMD EPYC), summing to 37 s.", "Its runs, timed or not, include those on the perfect crystal, and the semilocal search for the defect's structures."]}}